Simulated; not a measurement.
{"material": "amorphous SiO₂/largely crystalline HfO₂ with an oxide layer of 75% Ge and 25% Y", "family": "dipole layers between amorphous silica and largely crystalline hafnia", "design": {"dopant": "Ge", "codopant": "Y", "share": 25}, "added_cations_1e14_per_cm2": {"Ge": 5.44, "Y": 1.81}, "method": "Learned potentials made this structure. NEP89 quenched the two films, and PET-MAD relaxed them, and then, with every mass set to 25 u, melted the middle of the stack at 5000 K, held it at 3200 K for 4.5 ps, cooled it to 1400 K in 9 ps and then to 100 K, and relaxed it. r²SCAN at 500 eV (PAW, Γ point, dipole correction) then relaxed it for up to 12 steps, towards 0.12 eV/Å. Atoms tagged 0 stayed where the potentials put them, and those tagged 2 moved as one body. The undoped stacks' and crystalline oxides' values were calculated beforehand in the DFT code, with the same PAW files. A threshold shift is the vacuum step of a blank, which is the same stack with a layer of HfO₂, less this stack's.", "check_against_measurements": "This method missed its check: for six elements, differences between mean shifts were 0.32 V off, where 0.25 was allowed and predicting no change gives 0.44. That supports a large change's direction, and not its size. The other quantities are unchecked. No measured shift was compared for Ge. Measured with Y alone, in other stacks: −0.14 V for 0.1 nm of its oxide, and −0.22 V for 0.7 nm (Zheng et al., IEEE Transactions on Electron Devices, 2022).", "limits": "There is no silicon channel, gate metal or fixed charge, and the layer was put at the interface by hand. The potentials have no explicit long-range electrostatics. PET-MAD's energies favour large dipoles more than r²SCAN's do, so it probably exaggerates differences between layers. The slab's free faces can set its gap. The melt's height is fixed by an assumed volume for each oxide, which the added thickness mostly repeats.", "note": "This is one small glass. Its step scatters from glass to glass by 0.6 to 1.2 V, depending on the layer, so only the mean of many is a prediction. A state's shares are as the DFT code divides it among the atoms, and another division would give other shares.", "zero_of_the_shifts": "The blank only adds HfO₂ to HfO₂, which should shift nothing, yet its vacuum step lies 0.26 ± 0.05 V from that of the stack with no layer, for an unknown cause. So the zero of these shifts is unsure by about that much, and those from the blank were mostly more negative than the measured ones. This layer's mean shift is negative from the blank and positive from the stack with no layer, so the calculation doesn't show which way it moves a threshold.", "threshold_shift_of_all_cells_V": {"mean": -0.084, "standard_error": 0.071, "cells": 126, "mean_from_the_stack_with_no_layer": 0.177}, "r2SCAN": {"vacuum_step_hafnia_less_silica_eV": -1.387, "slab_gap_eV": 4.11, "highest_filled_state_shares": {"O": 0.94, "Si": 0.0, "Hf": 0.04, "Y": 0.0, "Ge": 0.01}, "lowest_empty_state_shares": {"O": 0.57, "Si": 0.01, "Hf": 0.07, "Y": 0.02, "Ge": 0.33}, "threshold_shift_V": -0.239, "largest_force_left_eV_per_angstrom": 0.197, "dopants": {"Ge": {"effective_coordination_number": 4.26, "oxygen_bond_angstrom": 1.784, "share_of_its_oxygens_on_Si": 0.13, "share_of_its_oxygens_on_Hf": 0.74}, "Y": {"effective_coordination_number": 5.15, "oxygen_bond_angstrom": 2.259, "share_of_its_oxygens_on_Si": 0.08, "share_of_its_oxygens_on_Hf": 0.75}}, "Si_O_Si_bridges": 46, "oxygens_on_one_Si": 4, "O_O_bonds": 0}, "structure_from_the_learned_potentials": {"cell_angstrom": [10.5, 10.5, 29.0], "elements": "O O O Si O Si Si Si O O O O O O Si O Si Si O O O O O O Si O Si O O Si Si Si O Si O O O Si Si O O O O O O O O Si O O O Si O Si O O O O O O Si O Si O Si O Si O Si O Si O O O O O O O Hf O O O O O O Hf Hf Hf O Hf O Hf O O Hf O O O O O O O O O O Hf O O Hf O O O O Hf O Hf Hf O O O O Hf O Hf O O Hf O O O Hf Hf O O Hf Hf Hf Hf O Hf Hf O O Hf Y O O O O Ge O O Ge O O O O Ge O Ge Ge Y O O O Ge O", "tags": "10100011111111100111100011000101010111110011101110101110000000100111000011211211212212221111122212121121122211221111222221211221111121222221222111111111111111111111111", "positions_angstrom": [[5.465, 7.811, 11.314], [4.009, 0.845, 5.632], [9.298, 9.516, 14.91], [4.506, 9.771, 5.746], [3.148, 3.468, 6.099], [2.521, 4.906, 6.695], [3.176, 4.769, 9.611], [8.848, 2.998, 9.084], [4.543, 10.229, 12.078], [10.114, 5.529, 11.86], [1.574, 2.601, 14.7], [9.059, 7.953, 12.224], [1.666, 5.128, 10.1], [7.712, 5.596, 12.896], [6.649, 2.78, 10.981], [4.399, 2.02, 7.992], [7.486, 9.611, 5.938], [4.141, 1.892, 9.58], [7.031, 6.377, 15.743], [3.192, 0.668, 10.057], [7.168, 9.701, 11.846], [7.993, 0.663, 5.796], [10.472, 0.589, 6.181], [8.596, 8.468, 5.524], [5.696, 9.431, 11.269], [7.39, 3.334, 9.658], [9.773, 7.464, 6.079], [3.448, 8.718, 5.035], [9.188, 4.302, 8.209], [3.043, 0.214, 11.617], [3.411, 1.947, 6.694], [9.068, 6.412, 12.724], [0.634, 7.739, 5.19], [1.453, 2.579, 13.12], [2.069, 1.305, 7.352], [2.424, 1.45, 12.454], [1.911, 6.787, 12.008], [8.646, 9.274, 11.362], [1.22, 5.346, 11.651], [7.792, 2.057, 11.901], [2.666, 6.396, 5.987], [0.243, 10.16, 8.577], [8.79, 8.854, 9.791], [3.365, 3.238, 9.994], [5.04, 5.695, 13.961], [9.349, 5.873, 6.007], [5.738, 9.809, 9.68], [2.008, 8.019, 10.94], [0.681, 7.969, 10.032], [8.902, 1.745, 8.075], [5.51, 1.786, 10.432], [9.834, 4.478, 6.72], [4.374, 5.612, 10.302], [9.37, 1.716, 11.671], [9.803, 2.54, 10.323], [1.863, 9.152, 6.875], [10.144, 7.732, 7.656], [6.03, 9.548, 5.165], [9.42, 3.087, 5.915], [0.948, 4.583, 6.869], [9.185, 1.55, 6.475], [3.348, 5.159, 8.052], [4.724, 7.149, 10.028], [7.209, 9.273, 7.501], [2.166, 7.961, 5.761], [5.889, 3.971, 11.733], [10.197, 8.68, 8.979], [10.355, 2.227, 12.845], [1.078, 0.036, 7.237], [4.611, 9.432, 7.344], [5.838, 8.989, 8.299], [5.655, 7.423, 8.687], [1.557, 8.015, 14.806], [3.29, 4.329, 20.177], [1.766, 4.346, 23.912], [6.005, 4.357, 20.336], [8.196, 9.224, 17.773], [4.205, 0.837, 23.962], [6.549, 2.627, 16.176], [8.394, 7.872, 19.977], [1.801, 2.599, 21.956], [1.182, 2.951, 18.152], [1.765, 0.846, 23.909], [7.018, 7.84, 23.913], [0.717, 1.066, 20.224], [5.643, 4.34, 22.439], [0.394, 4.343, 22.437], [8.311, 6.089, 23.537], [0.773, 4.332, 20.342], [7.305, 6.074, 19.858], [6.616, 3.16, 18.208], [2.19, 6.035, 19.964], [6.388, 3.268, 14.31], [4.208, 4.339, 23.963], [5.642, 0.838, 22.44], [9.456, 0.842, 23.965], [8.4, 3.752, 16.097], [1.803, 9.591, 21.955], [4.004, 2.534, 18.694], [9.458, 4.341, 23.962], [5.387, 9.566, 18.463], [0.671, 7.764, 20.356], [9.774, 2.594, 22.147], [0.791, 6.206, 18.516], [5.936, 6.174, 18.398], [8.309, 9.589, 23.538], [9.779, 9.594, 22.149], [4.526, 2.589, 22.149], [7.064, 9.504, 19.707], [5.085, 4.369, 16.507], [7.053, 6.091, 21.954], [9.777, 6.091, 22.144], [3.314, 7.766, 20.188], [4.814, 4.368, 18.63], [5.922, 7.832, 20.282], [10.162, 4.394, 18.699], [8.308, 2.591, 23.54], [4.528, 9.588, 22.147], [7.054, 9.585, 21.956], [7.017, 4.343, 23.91], [1.767, 7.84, 23.906], [7.536, 2.653, 19.863], [1.804, 6.088, 21.95], [9.885, 7.8, 18.66], [8.719, 5.978, 18.163], [4.528, 6.089, 22.147], [0.392, 0.844, 22.439], [5.948, 0.956, 20.049], [3.191, 0.475, 19.461], [8.562, 4.432, 20.108], [2.021, 9.344, 19.752], [2.257, 2.579, 19.782], [9.459, 7.839, 23.959], [0.197, 4.822, 16.53], [0.394, 7.84, 22.434], [5.646, 7.838, 22.44], [3.058, 6.088, 23.535], [3.058, 2.59, 23.538], [4.208, 7.838, 23.963], [8.826, 5.685, 16.122], [3.059, 9.587, 23.537], [7.051, 2.589, 21.957], [7.014, 0.84, 23.91], [4.513, 7.709, 18.469], [0.015, 2.697, 16.075], [1.733, 4.074, 12.504], [9.614, 6.619, 14.288], [7.736, 1.043, 15.768], [4.313, 7.194, 16.323], [4.76, 0.861, 18.569], [9.561, 0.097, 11.59], [5.284, 1.215, 16.939], [6.256, 4.64, 13.277], [9.269, 2.521, 18.678], [2.571, 8.481, 17.945], [3.376, 5.868, 18.257], [0.212, 9.633, 18.791], [10.386, 8.161, 14.954], [2.07, 9.426, 11.73], [9.979, 0.826, 18.93], [5.35, 5.938, 15.694], [2.028, 6.761, 16.593], [10.038, 0.712, 17.082], [8.449, 0.58, 19.843], [10.132, 7.523, 16.604], [8.657, 10.258, 16.402], [3.277, 7.906, 9.923]]}, "structure_after_r2SCAN": {"cell_angstrom": [10.5, 10.5, 29.0], "elements": "O O O Si O Si Si Si O O O O O O Si O Si Si O O O O O O Si O Si O O Si Si Si O Si O O O Si Si O O O O O O O O Si O O O Si O Si O O O O O O Si O Si O Si O Si O Si O Si O O O O O O O Hf O O O O O O Hf Hf Hf O Hf O Hf O O Hf O O O O O O O O O O Hf O O Hf O O O O Hf O Hf Hf O O O O Hf O Hf O O Hf O O O Hf Hf O O Hf Hf Hf Hf O Hf Hf O O Hf Y O O O O Ge O O Ge O O O O Ge O Ge Ge Y O O O Ge O", "tags": "10100011111111100111100011000101010111110011101110101110000000100111000011211211212212221111122212121121122211221111222221211221111121222221222111111111111111111111111", "positions_angstrom": [[5.577, 7.793, 11.316], [4.009, 0.845, 5.632], [10.04, 9.752, 15.211], [4.506, 9.771, 5.746], [3.148, 3.468, 6.099], [2.521, 4.906, 6.695], [3.204, 4.804, 9.615], [8.863, 3.002, 9.085], [4.65, 10.216, 12.088], [10.35, 5.661, 12.068], [1.677, 2.671, 14.711], [9.268, 8.089, 12.404], [1.741, 5.236, 10.165], [8.144, 5.729, 13.307], [6.749, 2.9, 11.095], [4.399, 2.02, 7.992], [7.486, 9.611, 5.938], [4.192, 1.966, 9.601], [7.815, 6.798, 16.066], [3.308, 0.703, 10.088], [7.266, 9.682, 11.866], [7.993, 0.663, 5.796], [10.472, 0.589, 6.181], [8.596, 8.468, 5.524], [5.799, 9.416, 11.273], [7.444, 3.399, 9.726], [9.773, 7.464, 6.079], [3.448, 8.718, 5.035], [9.188, 4.302, 8.209], [3.165, 0.26, 11.649], [3.411, 1.947, 6.694], [9.438, 6.601, 13.01], [0.634, 7.739, 5.19], [1.594, 2.638, 13.132], [2.069, 1.305, 7.352], [2.593, 1.5, 12.506], [2.108, 6.886, 12.068], [8.772, 9.298, 11.432], [1.418, 5.434, 11.747], [7.908, 2.095, 11.927], [2.666, 6.396, 5.987], [0.243, 10.16, 8.577], [8.885, 8.798, 9.882], [3.313, 3.26, 9.961], [5.656, 5.881, 14.34], [9.349, 5.873, 6.007], [5.807, 9.826, 9.687], [2.112, 8.084, 10.952], [0.803, 7.99, 10.019], [8.902, 1.745, 8.075], [5.516, 2.007, 10.546], [9.834, 4.478, 6.72], [4.452, 5.586, 10.302], [9.489, 1.764, 11.654], [9.869, 2.558, 10.278], [1.863, 9.152, 6.875], [10.144, 7.732, 7.656], [6.03, 9.548, 5.165], [9.42, 3.087, 5.915], [0.948, 4.583, 6.869], [9.185, 1.55, 6.475], [3.348, 5.159, 8.052], [4.797, 7.132, 10.055], [7.209, 9.273, 7.501], [2.166, 7.961, 5.761], [6.207, 4.135, 11.984], [10.253, 8.662, 8.997], [10.527, 2.304, 12.755], [1.078, 0.036, 7.237], [4.611, 9.432, 7.344], [5.838, 8.989, 8.299], [5.655, 7.423, 8.687], [2.287, 8.249, 14.975], [4.268, 4.655, 20.499], [2.781, 4.646, 24.233], [6.989, 4.647, 20.65], [9.089, 9.506, 18.103], [5.22, 1.137, 24.283], [7.262, 2.906, 16.452], [9.366, 8.166, 20.312], [2.816, 2.9, 22.276], [2.143, 3.267, 18.531], [2.78, 1.146, 24.23], [8.032, 8.141, 24.234], [1.665, 1.375, 20.529], [6.657, 4.641, 22.76], [1.409, 4.643, 22.758], [9.325, 6.39, 23.858], [1.748, 4.672, 20.66], [8.268, 6.362, 20.178], [7.51, 3.429, 18.504], [3.114, 6.335, 20.249], [6.89, 3.332, 14.548], [5.222, 4.639, 24.284], [6.657, 1.139, 22.761], [10.47, 1.142, 24.286], [8.957, 4.146, 16.201], [2.818, 9.891, 22.276], [4.962, 2.828, 19.024], [10.473, 4.641, 24.283], [6.34, 9.867, 18.828], [1.644, 8.014, 20.653], [10.788, 2.894, 22.468], [1.731, 6.504, 18.731], [6.864, 6.472, 18.744], [9.324, 9.889, 23.859], [10.794, 9.894, 22.47], [5.54, 2.889, 22.47], [8.04, 9.798, 20.046], [5.974, 4.68, 16.84], [8.067, 6.392, 22.274], [10.792, 6.392, 22.464], [4.265, 8.079, 20.487], [5.742, 4.68, 18.974], [6.898, 8.125, 20.611], [11.139, 4.658, 18.973], [9.322, 2.891, 23.86], [5.542, 9.888, 22.468], [8.068, 9.886, 22.277], [8.032, 4.643, 24.23], [2.782, 8.14, 24.227], [8.479, 2.949, 20.139], [2.818, 6.388, 22.271], [10.813, 8.066, 18.961], [9.598, 6.296, 18.488], [5.542, 6.389, 22.467], [1.406, 1.145, 22.76], [6.908, 1.264, 20.381], [4.142, 0.772, 19.825], [9.534, 4.695, 20.387], [2.958, 9.652, 20.077], [3.218, 2.891, 20.11], [10.474, 8.14, 24.28], [0.798, 4.933, 16.886], [1.409, 8.14, 22.755], [6.66, 8.139, 22.76], [4.073, 6.388, 23.856], [4.072, 2.891, 23.859], [5.222, 8.139, 24.284], [9.575, 6.002, 16.443], [4.073, 9.888, 23.858], [8.066, 2.89, 22.277], [8.029, 1.14, 24.23], [5.472, 8.012, 18.808], [0.361, 2.88, 16.299], [1.951, 4.138, 12.545], [10.207, 6.9, 14.491], [8.78, 1.482, 16.217], [5.204, 7.542, 16.636], [5.697, 1.147, 18.925], [9.655, 0.145, 11.596], [6.144, 1.443, 17.254], [6.714, 4.715, 13.541], [10.184, 2.796, 18.85], [3.523, 8.857, 18.255], [4.305, 6.204, 18.564], [1.123, 9.898, 19.161], [11.115, 8.372, 15.169], [2.145, 9.502, 11.725], [10.941, 1.117, 19.217], [6.18, 6.246, 15.989], [2.978, 7.272, 16.87], [11.017, 0.89, 17.376], [9.407, 0.897, 20.138], [10.98, 7.774, 16.852], [9.561, 10.527, 16.738], [3.382, 7.938, 9.952]]}, "run_times": ["melt and quench of 2 cells with the learned potential PET-MAD, 64 runs (167 atoms): 2,322 to 6,673 s each on 4 vCPUs (AMD EPYC, Intel Xeon).", "r²SCAN relaxation, 127 runs (167 atoms): 107 to 737 s each on 16 vCPUs (AMD EPYC, Intel Xeon).", "HSE06 single point, 4 runs (167 atoms): 471 to 529 s each on 16 vCPUs (AMD EPYC)."]}